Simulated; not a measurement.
{"formula": "Rb2PuBr4Cl2", "space_group": "C2/m", "property": "refractive index and optical absorption", "method": {"name": "r²SCAN+rVV10 by independent particles, moved to HSE06's gap, without excitons, local fields, phonons or spin–orbit coupling", "program": "dft", "known_error": "We have no test on magnets, and in our tests on 54 other crystals with direct gaps over 1.2 eV, it missed the refractive index measured below the gap by 3% on average."}, "notes": ["In a magnet one shift for all transitions is crude, and those within an ion's own shell, which colour many such crystals, are missing. With Pu, spin–orbit coupling could lower the edge by anything from almost nothing to about 1.2 eV, and no value from this spectrum is corrected for that. If p, d or f levels of Pu form a band edge, spin–orbit coupling mixes them, which can brighten a weak or forbidden transition, though not one that parity forbids, and can shrink the spread between polarisations. r²SCAN+rVV10 misplaces the f levels of Pu, so the transitions from or to them are unreliable.", "Spin–orbit coupling, which is left out, splits a partly filled f shell, and may change the gap and this spectrum markedly.", "The onsets share the error of HSE06's gap. We have no test on such magnets, and in our tests on four magnetic dioxides of actinides HSE06 missed the measured gap by 0.3 eV on average.", "The remaining notes are on the crystal's structure and ground state.", "A partly filled 5f shell has several states in r²SCAN, and a calculation can end in one that is up to 0.1 eV per atom above the lowest, with another gap and another ranking of the magnetic orders.", "r²SCAN puts the filled 5f levels of plutonium too high and the empty ones too low, so the real gap may be much wider than r²SCAN's, as it was by 1.5 to 2 eV in our tests of three dioxides.", "r²SCAN+rVV10 can choose the wrong magnetic order, or give one to a crystal that really has none."], "caution": "Some of these results are doubtful; see the notes after them.", "structure": {"cell": {"a": 12.585, "b": 7.555, "c": 6.271, "beta": 96.12}, "sites": [["Rb", "4i", 0.3403, 0, 0.7208], ["Pu", "2a", 0, 0, 0], ["Br", "8j", 0.099, 0.258, 0.7809], ["Cl", "4i", 0.1574, 0, 0.2973]], "relaxed_in": "r²SCAN+rVV10", "starting_structure": "a calculated one from the Alexandria database"}, "values": {"refractive_index_at_long_wavelengths": 1.85, "electronic_permittivity": 3.42, "refractive_index_at_589_nm": 1.93, "refractive_index_at_589_nm_by_polarisation": {"at 33° from a": 1.88, "at 4° from b": 1.95, "at 27° from c": 1.97}, "birefringence_at_long_wavelengths": 0.056, "birefringence_at_589_nm": 0.093, "abbe_number": null, "onset_of_direct_absorption_at_1_per_μm_eV": 2.36, "onset_above_band_gap_eV": 0.03, "onset_of_direct_absorption_at_10_per_μm_eV": 3.28, "direct_absorption_at_589_nm_per_μm": 0, "efficiency_of_an_ideal_solar_cell_0.5_μm_thick_by_direct_absorption_percent": 10.4}, "ground_state": {"method": "r²SCAN+rVV10", "program": "dft", "energy_above_hull_meV_per_atom": 4, "magnetic_order": "antiferromagnetic"}, "notes_on_the_results": {"notes": ["Every transition is moved up by 1.17 eV, which makes the least direct gap 2.35 eV, as in HSE06. The band gap in HSE06 is 2.33 eV, and without phonons nothing is absorbed between the two.", "The transition across r²SCAN+rVV10's least direct gap is forbidden or nearly so: its Kane energy 2|p|²/m is under 0.01 eV. No transition at that point up to 3.0 eV higher has a mean Kane energy of 1 eV.", "Some polarisation reaches 1 per μm at 2.35 eV, but from 2.50 to 2.66 eV none does, and only at 2.88 eV do they all. The first polarisation lies along c and the last at 20° from b, 81° apart. In between, the strongest absorption falls back to 0.30 per μm, at 2.53 eV.", "Up to 9 eV, the mean ε₂, smoothed by 0.1 eV, has peaks of 1.2 at 3.4 eV, 1.3 at 5.2 eV, 2.5 at 6.5 eV and 2.6 at 7.7 eV.", "The mean index rises by 0.0697 from 656 to 486 nm, for an Abbe number of 13.4, which doesn't count, since the crystal absorbs at or near those wavelengths.", "Sunlight (AM1.5G) offers 8.5 mA/cm² above the band gap of 2.33 eV, of which a film 500 nm thick on a mirror, with no reflection at its front, absorbs 5.6. With only the radiative loss of a perfect absorber with that gap, a film's efficiency would be 10.4%.", "A weaker band lies below the main absorption, and the onset at 1 per μm may be either's.", "The remaining notes are on the crystal's structure and ground state.", "The ground state's moments on plutonium are the spins alone, without the orbital moments that spin–orbit coupling brings. The real moments on plutonium, and their order, may be quite different, or they may vanish."]}, "run_times": {"this_property": ["HSE06 single point with band energies, 2 runs (18 atoms, 18 k-points, bands at 8 k-points, spin-polarised): 17 to 27 min each on 32 vCPUs (Intel Xeon).", "PBEsol+U single point, 2 runs (18 atoms, 6 k-points, spin-polarised): 28 to 51 s each on 4 vCPUs (Intel Xeon).", "PBEsol+U search for the lowest filling of the orbitals (18 atoms, 6 k-points, spin-polarised, light settings): 84 s on 4 vCPUs (Intel Xeon).", "r²SCAN+rVV10 single point with independent-particle optics, 2 runs (18 atoms, 108 k-points, spin-polarised): 2.8 min (1 k-point for the optics, 54 empty bands) and 36 min (126 empty bands, k·p interpolation between the k-points) on 16 vCPUs (Intel Xeon).", "Together these used 34 vCPU-hours."]}}